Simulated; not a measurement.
{"subject": "A step of wet etching: the Si–N bond of Si(OPO(OH)₂)(OH)₂–NHSiH₃, attacked in water by H₃PO₄, with 3 further water molecules", "context": "The cluster is a free molecule that stands for one site of nitride in phosphoric acid, with no lattice to hold it. The etchant is met in hot phosphoric acid. Clusters and etchants are crossed systematically, so this needn't be a workable etch, and one step's rate isn't a film's etch rate.", "cluster_smiles": "O=P(O)(O)O[Si:1](O)(O)[NH:2][SiH3]", "etchant_smiles": "[OH:3]P(O)(O)=O", "numbered_atoms": "1 is the centre, 2 leaves it, and 3 or an atom like it attacks. Protons on N, O, S and halogens are free to move, so the names are of the starting forms.", "total_charge": 0, "method": {"search": "A learned potential (OrbMol-v2), with a correction for the solvent that we fitted to DFT, searched at random for the complexes, intermediates and saddles, with protons passing directly or by way of the other molecules. It kept only paths on which the named etchant breaks the named bond, though a water may bind the centre too, and which leave the cluster's other bonds whole. So an attack by another of the molecules, on another bond or on a capping group may be faster. Most of that search ran on a quicker network that we taught to copy the potential, which then refined the lowest. All structures are closed shells, so no path by way of radicals, or of the solid's own electrons and holes, was searched.", "structures_and_vibrations": "B3LYP-D4 in PySCF, in a C-PCM continuum of water with SMD's radii (but at least 2 Å for metals), then converged the lowest candidates, followed each saddle downhill to both its ends by relaxations in short steps, and gave the vibrations, by differences of its forces. Its basis is def2-SVP on H to F, and def2-TZVP on heavier atoms without the main groups' f functions, with diffuse functions on N, chalcogens and halogens. Every structure, vibration and energy here is from DFT or beyond. ", "energies": "Final energies are single points by PySCF, in the def2-TZVPD basis with density fitting, in SMD's continuum of water at 25 °C, with SMD18's radii for Br and I and at least 2 Å for each metal. Elements past Kr have def2's scalar-relativistic core potentials, and there is no other relativity, no spin–orbit coupling and no counterpoise correction. The second continuum is C-PCM, with 1.2 times the van der Waals radii (1.32 Å for H, and at least 2.4 Å for metals) and no surface tensions. The values in a vacuum are on the same structures. There most ions with two or more negative charges don't bind their last electrons, which only the basis holds in. CCSD(T) is a composite estimate of its basis limit in a vacuum, with ωB97M-V's solvation energy added: Hartree–Fock in quadruple zeta, MP2's correlation extrapolated from triple and quadruple zeta (both by PySCF), and Psi4's DLPNO-CCSD(T) less its local MP2 in triple zeta, with its normal cut-offs, but for a tight one on pairs and looser ones on triples. The bases are jun-cc-pV(n+d)Z for H, B to F and Al to Cl, cc-pwCVnZ for the d block, and aug-cc-pwCVnZ less its highest diffuse shell for the heavier p block, with core potentials from Cu on. The d block's outer cores and the heavier p block's d shells are correlated, and other cores are frozen. On 14 small reactions of ours, the local approximation was 0.014 eV (0.6% of their mean size) from canonical CCSD(T) on average, and at most 0.04 eV (3%), and bound every complex a little too weakly.", "charges_and_bond_orders": "Charges, Wiberg's bond orders (both in intrinsic atomic orbitals) and frontier levels are ωB97M-V's in SMD. Atoms are numbered by their lines in that point's own structure, and angles are in degrees.", "free_energies": "A free energy adds to each method's energy the zero-point and thermal terms of a rigid rotor and harmonic oscillator, with Grimme's free-rotor entropy for soft modes, at 1 mol/L. Each state is the lowest arrangement that was found for it, with no symmetry number or entropy of conformers, so values are for one bond. Changes of conformer and of hydrogen bonds, the moves of protons away from an intermediate's centre or within the reactants' and products' complexes, and a metal's uptake of water are all taken to be fast.", "barriers_and_rates": "The barrier is the largest rise in free energy along the path, from the separate reactants, their complex, or any intermediate that is reached before that rise's top. B3LYP-D4, with estimated thermal terms, judges which minima off the path are so reached. But where such a minimum seemed deep enough to raise the barrier, and its way in lay within about 30 kJ/mol of that top, ωB97M-V at 25 °C settles it for all methods. Every method's barrier is along the path that is lowest by ωB97M-V, which needn't be its own lowest. Rates are Eyring's, with no tunnelling or recrossing. The continuum is that of pure water at 25 °C at every temperature, which is a rough stand-in for a hot or concentrated bath, and its own entropy is counted in the energy. Bringing molecules together costs a gas's entropy here, so a barrier from the separate reactants probably grows too fast with temperature, by roughly 15 kJ/mol in 100 K, and these rates give no reliable activation energy."}, "known_errors": "These calculations missed their check against measurements, in every method. On 31 measured rates of molecules in water, ωB97M-V's barriers are 13 kJ/mol (17%) off on average, which is over a hundredfold in rate. It orders 49 of 53 clearly different pairs of molecules' rates rightly, but its differences are about as far off as the measured ones are large. Against 19 etch rates of Si, Ge and their compounds, each taken as one site's barrier, it's 27 kJ/mol (30%) off, and orders only 16 of 21 clear pairs rightly, so it doesn't predict selectivities. Its 22 activation energies are 30 kJ/mol (51%) too low on average. No molecule tested an oxidation, fluoride's attack on Si, or any bond of Si or Ge but Si–O, and nothing tested HfO₂, ZrO₂, a low-k film or any III–V compound but AlN. For Si–N bonds, ωB97M-V's barriers are 38 kJ/mol (40%) too low on average against six etch rates of silicon nitride, and they wrongly make it faster than silica in dilute HF. In our own tests, three new searches in place of the one, with an earlier and less thorough way of following them up, moved 102 barriers by 4 kJ/mol (6%) on average, 13 of them by over 10, and by at most 26. Converging and vibrating the structures again in a triple-zeta basis on every atom moved 21 smaller cases' barriers by 1.2 kJ/mol (1.4%) on average, and by at most 4. The forces leave out the grid's response. Adding it, on a finer grid, moved 34 structures' free energies by 0.3 kJ/mol on average (0.4% of a typical barrier), and by at most 3.", "separate_reactants": {"about": "The zero of every level is the cluster alone at 1 mol/L, and the etchant together with its waters at 1 mol/L, each in the continuum.", "cluster": {"centre": "Si6", "centre's_charge": 1.92, "centre's_neighbours": [{"atoms": "Si6–N9", "group": "NH(Si), which leaves", "length_ang": 1.685, "bond_order": 0.82, "charge": -1.21, "hydrogen_bonds_accepted": 0}, {"atoms": "Si6–O5", "group": "O(P)", "length_ang": 1.676, "bond_order": 0.62, "charge": -0.97, "hydrogen_bonds_accepted": 0, "angle_from_the_leaving_atom": 114}, {"atoms": "Si6–O7", "group": "OH", "length_ang": 1.639, "bond_order": 0.74, "charge": -0.89, "hydrogen_bonds_accepted": 1, "angle_from_the_leaving_atom": 113}, {"atoms": "Si6–O8", "group": "OH", "length_ang": 1.624, "bond_order": 0.79, "charge": -0.9, "hydrogen_bonds_accepted": 0, "angle_from_the_leaving_atom": 107}], "highest_filled_eV": -10.214, "lowest_empty_eV": 0.597}, "etchant_with_its_waters": {"molecules": "H₃PO₄ + 3 H₂O", "highest_filled_eV": -11.023, "imaginary_modes_counted_as_real_per_cm": ["14i"]}}, "mechanism": "associative: the centre takes a new group, and the bond breaks afterwards", "lowest_path_found": [{"point": "the reactants' complex", "molecules": "Si₂H₉PNO₆⁺ + H₂PO₄⁻ + 3 H₂O", "free_energy_at_25_C_kJ_per_mol": {"ωB97M-V": 0.5, "PBE0-D3(BJ)": -17.3, "r²SCAN-D4": -16.9, "LC-ωPBE-D3(BJ)": -7.8, "ωB97M-V in C-PCM": -0.7}, "energy_without_thermal_terms_by_ωB97M-V_kJ_per_mol": -73.1, "centre": "Si6", "centre's_charge": 1.94, "centre's_neighbours": [{"atoms": "Si6–N9", "group": "NH₂(Si), which leaves", "length_ang": 1.821, "bond_order": 0.56, "charge": -0.97, "hydrogen_bonds_accepted": 0}, {"atoms": "Si6–O5", "group": "O(P)", "length_ang": 1.625, "bond_order": 0.69, "charge": -0.98, "hydrogen_bonds_accepted": 0, "angle_from_the_leaving_atom": 100}, {"atoms": "Si6–O7", "group": "OH", "length_ang": 1.6, "bond_order": 0.85, "charge": -0.92, "hydrogen_bonds_accepted": 0, "angle_from_the_leaving_atom": 107}, {"atoms": "Si6–O8", "group": "OH", "length_ang": 1.598, "bond_order": 0.86, "charge": -0.92, "hydrogen_bonds_accepted": 0, "angle_from_the_leaving_atom": 109}]}, {"point": "saddle 1", "what": "Between the two ends of its descents, Si6–O13 forms, H29 moves from O14 to O17 and H32 moves from O17 to O1.", "unstable_mode_per_cm": "104i", "that_mode_mostly_changes": ["Si6–O13"], "free_energy_at_25_C_kJ_per_mol": {"ωB97M-V": 7.7, "PBE0-D3(BJ)": -2.2, "r²SCAN-D4": -6.6, "LC-ωPBE-D3(BJ)": 3.2, "ωB97M-V in C-PCM": 4.8}, "energy_without_thermal_terms_by_ωB97M-V_kJ_per_mol": -69.3, "centre": "Si6", "centre's_charge": 1.89, "centre's_neighbours": [{"atoms": "Si6–N9", "group": "NH₂(Si), which leaves", "length_ang": 1.846, "bond_order": 0.54, "charge": -0.95, "hydrogen_bonds_accepted": 0}, {"atoms": "Si6–O5", "group": "O(P)", "length_ang": 1.63, "bond_order": 0.7, "charge": -0.98, "hydrogen_bonds_accepted": 0, "angle_from_the_leaving_atom": 99}, {"atoms": "Si6–O7", "group": "OH", "length_ang": 1.618, "bond_order": 0.81, "charge": -0.89, "hydrogen_bonds_accepted": 0, "angle_from_the_leaving_atom": 97}, {"atoms": "Si6–O8", "group": "OH", "length_ang": 1.624, "bond_order": 0.78, "charge": -0.89, "hydrogen_bonds_accepted": 0, "angle_from_the_leaving_atom": 96}, {"atoms": "Si6–O13", "group": "O(P)", "length_ang": 2.426, "bond_order": 0.17, "charge": -1.03, "hydrogen_bonds_accepted": 0, "angle_from_the_leaving_atom": 175}], "other_changing_bonds": [{"atoms": "O14–H29", "length_ang": 1.064, "bond_order": 0.59}, {"atoms": "O17–H29", "length_ang": 1.427, "bond_order": 0.24}]}, {"point": "intermediate 1", "what": "an adduct", "molecules": "Si₂H₁₁P₂NO₁₀ + 3 H₂O", "free_energy_at_25_C_kJ_per_mol": {"ωB97M-V": -31.3, "PBE0-D3(BJ)": -38.3, "r²SCAN-D4": -40.9, "LC-ωPBE-D3(BJ)": -37.0, "ωB97M-V in C-PCM": -35.5}, "energy_without_thermal_terms_by_ωB97M-V_kJ_per_mol": -113.3, "centre": "Si6", "centre's_charge": 1.86, "centre's_neighbours": [{"atoms": "Si6–N9", "group": "NH₂(Si), which leaves", "length_ang": 1.953, "bond_order": 0.44, "charge": -0.94, "hydrogen_bonds_accepted": 0}, {"atoms": "Si6–O5", "group": "O(P)", "length_ang": 1.686, "bond_order": 0.59, "charge": -0.98, "hydrogen_bonds_accepted": 0, "angle_from_the_leaving_atom": 88}, {"atoms": "Si6–O7", "group": "OH", "length_ang": 1.651, "bond_order": 0.76, "charge": -0.92, "hydrogen_bonds_accepted": 0, "angle_from_the_leaving_atom": 88}, {"atoms": "Si6–O8", "group": "OH", "length_ang": 1.655, "bond_order": 0.73, "charge": -0.9, "hydrogen_bonds_accepted": 0, "angle_from_the_leaving_atom": 87}, {"atoms": "Si6–O13", "group": "O(P)", "length_ang": 1.796, "bond_order": 0.51, "charge": -0.97, "hydrogen_bonds_accepted": 0, "angle_from_the_leaving_atom": 177}]}, {"point": "saddle 2", "what": "Between the two ends of its descents, Si6–N9 breaks.", "unstable_mode_per_cm": "119i", "that_mode_mostly_changes": ["Si6–N9"], "free_energy_at_25_C_kJ_per_mol": {"ωB97M-V": 1.7, "PBE0-D3(BJ)": -10.6, "r²SCAN-D4": -15.5, "LC-ωPBE-D3(BJ)": -2.5, "ωB97M-V in C-PCM": 13.7}, "energy_without_thermal_terms_by_ωB97M-V_kJ_per_mol": -77.3, "centre": "Si6", "centre's_charge": 1.91, "centre's_neighbours": [{"atoms": "Si6–N9", "group": "NH₂(Si), which leaves", "length_ang": 2.578, "bond_order": 0.16, "charge": -0.99, "hydrogen_bonds_accepted": 0}, {"atoms": "Si6–O5", "group": "O(P)", "length_ang": 1.65, "bond_order": 0.66, "charge": -0.98, "hydrogen_bonds_accepted": 0, "angle_from_the_leaving_atom": 80}, {"atoms": "Si6–O7", "group": "OH", "length_ang": 1.629, "bond_order": 0.78, "charge": -0.89, "hydrogen_bonds_accepted": 0, "angle_from_the_leaving_atom": 81}, {"atoms": "Si6–O8", "group": "OH", "length_ang": 1.632, "bond_order": 0.77, "charge": -0.91, "hydrogen_bonds_accepted": 0, "angle_from_the_leaving_atom": 77}, {"atoms": "Si6–O13", "group": "O(P)", "length_ang": 1.687, "bond_order": 0.62, "charge": -0.98, "hydrogen_bonds_accepted": 0, "angle_from_the_leaving_atom": 179}]}, {"point": "the products' complex", "molecules": "SiH₅P₂O₁₀⁻ + SiH₆N⁺ + 3 H₂O", "free_energy_at_25_C_kJ_per_mol": {"ωB97M-V": -70.1, "PBE0-D3(BJ)": -84.2, "r²SCAN-D4": -85.7, "LC-ωPBE-D3(BJ)": -75.4, "ωB97M-V in C-PCM": -73.0}, "energy_without_thermal_terms_by_ωB97M-V_kJ_per_mol": -145.0, "centre": "Si6", "centre's_charge": 1.96, "centre's_neighbours": [{"atoms": "Si6–N9", "group": "NH₃(Si), which leaves", "length_ang": 5.76, "bond_order": 0, "charge": -0.79, "hydrogen_bonds_accepted": 0}, {"atoms": "Si6–O5", "group": "O(P)", "length_ang": 1.649, "bond_order": 0.67, "charge": -0.98, "hydrogen_bonds_accepted": 0}, {"atoms": "Si6–O7", "group": "OH", "length_ang": 1.606, "bond_order": 0.82, "charge": -0.93, "hydrogen_bonds_accepted": 0}, {"atoms": "Si6–O8", "group": "OH", "length_ang": 1.611, "bond_order": 0.81, "charge": -0.93, "hydrogen_bonds_accepted": 0}, {"atoms": "Si6–O13", "group": "O(P)", "length_ang": 1.656, "bond_order": 0.65, "charge": -0.98, "hydrogen_bonds_accepted": 0}]}], "barrier": {"at_25_C_kJ_per_mol": {"ωB97M-V": 33.0, "PBE0-D3(BJ)": 27.7, "r²SCAN-D4": 25.4, "LC-ωPBE-D3(BJ)": 34.5, "ωB97M-V in C-PCM": 49.2}, "range_over_the_methods_kJ_per_mol": 23.8, "that_range_as_percent_of_ωB97M-V's_barrier": 72, "by_ωB97M-V_it_runs": "from intermediate 1 to saddle 2", "its_parts_by_ωB97M-V_kJ_per_mol": {"energy_in_a_vacuum": 97.4, "the_continuum": -61.5, "zero_point_energy": -4.1, "thermal_enthalpy": -1.9, "minus_T_times_entropy": 3.0}, "the_same_rise_by_the_structures'_B3LYP-D4_kJ_per_mol": 22.1}, "rates": [{"celsius": 25, "barrier_by_ωB97M-V_kJ_per_mol": 33.0, "log10_of_the_rate_per_second_with_1_mol_per_L_of_etchant": {"ωB97M-V": 7.0, "PBE0-D3(BJ)": 7.9, "r²SCAN-D4": 8.3, "LC-ωPBE-D3(BJ)": 6.8, "ωB97M-V in C-PCM": 4.2}}, {"celsius": 80, "barrier_by_ωB97M-V_kJ_per_mol": 33.6, "log10_of_the_rate_per_second_with_1_mol_per_L_of_etchant": {"ωB97M-V": 7.9, "PBE0-D3(BJ)": 8.7, "r²SCAN-D4": 9.0, "LC-ωPBE-D3(BJ)": 7.7, "ωB97M-V in C-PCM": 5.5}}, {"celsius": 160, "barrier_by_ωB97M-V_kJ_per_mol": 40.0, "log10_of_the_rate_per_second_with_1_mol_per_L_of_etchant": {"ωB97M-V": 8.1, "PBE0-D3(BJ)": 9.3, "r²SCAN-D4": 9.7, "LC-ωPBE-D3(BJ)": 8.6, "ωB97M-V in C-PCM": 6.8}}], "net_reaction": {"about": "That bond's reaction with the neutral reagent, between separate molecules in the continuum with no explicit water, each at 1 mol/L but for water, which is pure. Against eight measured equilibria, ωB97M-V's net reactions are 28 kJ/mol (109%) too favourable for the four in which HF replaces a borate's OH, and 6 (47%) off on average for the rest.", "smiles": "O=P(O)(O)O + O=P(O)(O)O[Si](O)(O)N[SiH3] >> N[SiH3] + O=P(O)(O)O[Si](O)(O)OP(=O)(O)O", "free_energy_at_25_C_kJ_per_mol": {"ωB97M-V": -43.0, "PBE0-D3(BJ)": -44.7, "r²SCAN-D4": -48.9, "LC-ωPBE-D3(BJ)": -42.9, "CCSD(T)": -42.6, "ωB97M-V in C-PCM": -52.1}, "energy_without_thermal_terms_by_ωB97M-V_kJ_per_mol": -47.9}, "other_saddles_or_held_points": {"about": "These are the structures' own B3LYP-D4 energies, with no thermal terms, above the reactants' complex. None is on the paths above.", "list": [{"between": ["the products' complex", "an adduct"], "is_a_saddle": true, "energy_kJ_per_mol": 21.1, "changing_bonds_ang": ["Si–N 2.43", "O–H 1.46", "O–H 1.05"]}]}, "starts_in_the_search": 9839, "series": ["Si(OH)₂R–NHSiH₃, in which what changes is the group R on the centre", "Si(OPO(OH)₂)(OH)₂–NHSiH₃ with each etchant"], "structures_ang": {"the separate cluster": ["O -1.229 -2.379 0.938", "P -1.022 -1.959 -0.573", "O -1.813 -2.811 -1.470", "O 0.541 -1.938 -0.850", "O -1.355 -0.430 -0.660", "Si -0.827 0.918 0.184", "O -0.561 0.235 1.651", "O -2.023 2.013 0.113", "N 0.556 1.636 -0.457", "Si 2.231 1.179 -0.323", "H -0.925 -1.688 1.571", "H 0.982 -2.806 -0.837", "H -0.129 0.725 2.366", "H -2.939 1.748 0.288", "H 0.372 2.398 -1.115", "H 2.731 0.523 -1.558", "H 3.053 2.390 -0.082", "H 2.358 0.244 0.815"], "the reactants' complex": ["O 0.456 -2.991 0.220", "P -0.593 -2.233 1.094", "O -1.960 -2.192 0.332", "O -0.720 -2.795 2.454", "O -0.086 -0.738 1.077", "Si 0.126 0.795 1.571", "O 0.758 0.879 3.039", "O -1.155 1.726 1.359", "N 1.430 1.325 0.415", "Si 3.105 0.574 0.600", "O 0.415 0.664 -2.155", "P -0.234 -0.762 -2.445", "O -1.619 -0.853 -1.848", "O 0.767 -1.791 -2.006", "O -0.463 -0.812 -4.029", "O -2.650 1.390 -0.764", "O 0.477 -1.300 4.452", "O -1.065 2.755 -2.518", "H -1.900 -1.697 -0.560", "H 1.516 2.354 0.436", "H 0.698 0.066 3.641", "H -1.760 1.614 0.559", "H 1.084 1.114 -0.555", "H 3.750 1.301 1.706", "H 2.872 -0.848 0.900", "H 3.774 0.786 -0.697", "H -0.159 1.477 -2.378", "H -1.809 2.452 -1.946", "H 0.354 -0.783 -4.556", "H -2.368 0.527 -1.169", "H -3.609 1.336 -0.632", "H 0.065 -1.924 3.807", "H 1.320 -1.711 4.700", "H 0.622 -2.551 -0.699", "H -1.441 2.846 -3.407"], "saddle 1": ["O -1.266 0.388 -1.517", "P -1.504 0.906 -0.120", "O -2.865 0.384 0.477", "O -1.474 2.397 0.068", "O -0.403 0.248 0.844", "Si 1.071 -0.447 0.874", "O 1.930 -0.478 -0.497", "O 1.767 -0.465 2.341", "N 0.561 -2.221 0.863", "Si -0.348 -2.870 2.312", "O 0.653 3.717 -0.196", "P 1.942 2.853 -0.046", "O 1.857 1.842 1.050", "O 2.282 2.184 -1.415", "O 3.131 3.878 0.131", "O -1.079 -2.305 -1.438", "O 0.434 1.776 -3.031", "O -3.259 -2.186 0.194", "H -3.044 -0.609 0.366", "H 3.165 4.326 0.995", "H 2.250 0.357 -0.893", "H 2.137 0.380 2.641", "H 1.395 -2.806 0.711", "H 0.672 -3.198 3.324", "H -1.265 -1.808 2.756", "H -1.063 -4.071 1.842", "H -0.865 -2.777 -2.257", "H -2.567 -2.408 -0.474", "H 1.494 2.071 -2.121", "H -1.126 -1.339 -1.661", "H -0.238 3.187 -0.084", "H -0.239 1.262 -2.499", "H -0.015 2.590 -3.308", "H -0.015 -2.365 -0.006", "H -4.106 -2.394 -0.229"], "intermediate 1": ["O -1.403 0.522 -1.595", "P -1.575 0.996 -0.107", "O -2.955 0.457 0.364", "O -1.493 2.475 0.056", "O -0.512 0.215 0.730", "Si 1.140 -0.109 0.822", "O 1.940 -0.364 -0.599", "O 1.749 -0.360 2.340", "N 0.692 -2.009 0.813", "Si -0.138 -2.691 2.265", "O 0.716 3.786 -0.056", "P 1.928 2.791 -0.029", "O 1.548 1.638 0.920", "O 2.371 2.314 -1.373", "O 3.112 3.615 0.620", "O -1.129 -2.302 -1.469", "O 0.306 1.713 -3.053", "O -3.198 -2.087 0.283", "H -3.088 -0.565 0.339", "H 2.925 3.999 1.495", "H 2.280 0.438 -1.044", "H 2.106 0.428 2.776", "H 1.563 -2.530 0.654", "H 0.907 -3.092 3.226", "H -1.040 -1.670 2.824", "H -0.903 -3.874 1.815", "H -1.068 -2.859 -2.260", "H -2.521 -2.325 -0.398", "H 1.099 1.940 -2.506", "H -1.175 -1.377 -1.786", "H -0.188 3.316 -0.023", "H 0.629 1.120 -3.749", "H -0.696 1.010 -2.176", "H 0.122 -2.188 -0.036", "H -4.051 -2.370 -0.083"], "saddle 2": ["O -1.235 -0.627 -1.350", "P -1.901 -0.416 -0.017", "O -3.184 -1.355 0.122", "O -2.383 0.965 0.320", "O -0.941 -0.969 1.127", "Si 0.636 -0.741 1.557", "O 0.903 -0.935 3.152", "O 1.764 -1.204 0.471", "N 0.524 -3.314 1.676", "Si -0.027 -4.096 0.205", "O 0.842 3.271 0.604", "P 1.629 1.999 0.746", "O 0.733 0.942 1.500", "O 2.183 1.364 -0.509", "O 2.903 2.241 1.682", "O -1.431 3.148 -0.469", "O 0.562 0.779 -2.387", "O -0.808 2.955 -3.059", "H -3.029 -2.293 -0.081", "H 2.710 2.701 2.517", "H 0.848 -1.822 3.533", "H 2.126 -0.452 -0.048", "H -0.050 -3.572 2.485", "H 0.154 -5.572 0.239", "H -1.472 -3.811 0.055", "H 0.728 -3.556 -0.945", "H -0.493 3.223 -0.021", "H -1.528 2.791 -3.691", "H -0.176 0.191 -1.937", "H -1.269 3.111 -1.455", "H -1.826 2.230 -0.174", "H 0.103 1.612 -2.702", "H 1.230 1.047 -1.648", "H 1.492 -3.550 1.914", "H -0.316 3.716 -3.412"], "the products' complex": ["O -0.528 -1.798 0.601", "P -0.413 -1.865 -0.902", "O -0.942 -3.306 -1.319", "O 0.937 -1.575 -1.491", "O -1.496 -0.881 -1.535", "Si -1.618 0.740 -1.814", "O -3.156 1.180 -1.665", "O -1.046 1.098 -3.276", "N 1.804 -1.739 2.100", "Si 1.567 -1.144 3.814", "O -1.220 0.481 1.578", "P -0.595 1.740 0.886", "O -0.676 1.477 -0.670", "O -1.298 2.970 1.314", "O 0.936 1.813 1.180", "O 2.451 0.086 0.011", "O 1.186 -0.226 -3.841", "O -3.740 3.125 0.027", "H -0.838 -3.523 -2.262", "H 3.218 0.438 -0.465", "H -3.414 1.930 -1.049", "H -0.191 0.661 -3.562", "H 2.344 -1.077 1.504", "H 0.686 -2.136 4.456", "H 0.950 0.187 3.699", "H 2.913 -1.104 4.414", "H -0.936 -0.435 1.232", "H 2.294 -2.642 2.061", "H 0.897 -1.861 1.578", "H 1.945 -0.481 -0.629", "H 1.536 1.140 0.699", "H 1.199 -0.773 -3.016", "H 1.981 0.327 -3.793", "H -3.834 3.984 -0.413", "H -2.904 3.189 0.548"]}, "run_times": ["search by a learned potential (OrbMol-v2) plus a model of solvation (35 atoms): 1,067 s on 32 vCPUs (AMD EPYC).", "convergence of saddles, with the descents to their ends, by B3LYP-D4 in C-PCM water, in PySCF, 4 runs (35 atoms): 1,370 to 2,774 s each on 16 vCPUs (AMD EPYC, Intel Xeon).", "relaxation of the lowest candidates by B3LYP-D4 in C-PCM water, in PySCF, 4 runs (35 atoms): 95 to 1,530 s each on 16 vCPUs (AMD EPYC, Intel Xeon).", "vibrations by B3LYP-D4 in C-PCM water, in PySCF, 10 runs (35 atoms): 679 to 1,304 s each on 32 vCPUs (AMD EPYC, Intel Xeon).", "search by a learned potential (OrbMol-v2) plus a model of solvation, 3 runs (17 to 19 atoms): 263 to 428 s each on 16 vCPUs (AMD EPYC, Intel Xeon).", "relaxation of the lowest candidates by B3LYP-D4 in C-PCM water, in PySCF, 2 runs (18 to 19 atoms): 240 to 377 s each on 8 vCPUs (AMD EPYC).", "vibrations by B3LYP-D4 in C-PCM water, in PySCF, 3 runs (17 to 19 atoms): 212 to 462 s each on 16 vCPUs (AMD EPYC).", "relaxation of the lowest candidates by B3LYP-D4 in C-PCM water, in PySCF, 3 runs (7 to 17 atoms): 19 to 276 s each on 4 vCPUs (AMD EPYC).", "search by a learned potential (OrbMol-v2) plus a model of solvation, 2 runs (7 to 8 atoms): 22 to 161 s each on 4 vCPUs (AMD EPYC).", "vibrations by B3LYP-D4 in C-PCM water, in PySCF, 2 runs (7 to 8 atoms): 32 to 79 s each on 4 vCPUs (AMD EPYC).", "def2-TZVPD single points in PySCF, in four functionals in SMD water, and in ωB97M-V also in C-PCM and a vacuum, 5 runs (35 atoms): 888 to 1,059 s each on 16 vCPUs (AMD EPYC, Intel Xeon).", "def2-TZVPD single points in PySCF, in four functionals in SMD water, and in ωB97M-V also in C-PCM and a vacuum, 5 runs (7 to 19 atoms): 45 to 912 s each on 4 vCPUs (AMD EPYC, Intel Xeon)."]}